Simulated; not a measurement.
{"formula": "BiAuO3", "space_group": "Pnma", "property": "Bader charges", "method": {"name": "r²SCAN+rVV10, with Bader's analysis of the density", "program": "our DFT code", "known_error": "In our tests on over 100 crystals, our DFT code's and VASP's mean charges of an element differed by 0.01 e in the median, and by about 0.3 e at most, in perchlorates, where our DFT code's match a calculation with all the electrons."}, "notes": ["Sites are numbered by element in the order of the structure's list, and are given only where an element's atoms differ by 0.05 e or more.", "A Bader charge is not an oxidation state: in a salt it's usually smaller, and in an alloy it also counts how the atoms share the space.", "Our own script averages the atoms' charges, and gives any maximum of the density on a bond between two like atoms of a non-metal or metalloid to those atoms.", "The values leave out spin–orbit coupling.", "The remaining notes are on the crystal's structure and ground state.", "In our tests on compounds of Rh, Ir, Pd, Pt or Au with oxygen or a halogen, the gap in r²SCAN+rVV10 was typically 30 to 50% narrower than HSE06's, which may itself be too wide."], "caution": "The crystal's structure or ground state is in some doubt; see the notes after the results.", "values": {"mean_charges_e": {"Bi": 1.94, "Au": 1.13, "O": -1.03}, "charges_of_unlike_sites_e": {"O1": -0.95, "O2": -1.06}, "mean_basin_volumes_Å3": {"Bi": 17.6, "Au": 17.2, "O": 12.5}}, "structure": {"cell": {"a": 7.458, "b": 6.935, "c": 5.59}, "sites": [["Bi", "4c", 0.0915, 0.25, 0.4824], ["Au", "4a", 0, 0, 0], ["O", "4c", 0.4291, 0.25, 0.657], ["O", "8d", 0.1212, 0.5467, 0.6875]], "relaxed_in": "r²SCAN+rVV10", "starting_structure": "a calculated one from the Alexandria database"}, "ground_state": {"method": "r²SCAN+rVV10", "program": "our DFT code", "energy_above_hull_meV_per_atom": 40, "magnetic_order": "none"}, "notes_on_the_results": {"notes": ["The remaining notes are on the crystal's structure and ground state.", "Another structure of this formula, one built by analogy with a form of LaAuO₃, in space group Pbcm, lies 34 meV per atom below the crystal."]}, "run_times": {"this_property": ["Our DFT code, r²SCAN+rVV10 single point with Bader charges (20 atoms, 144 k-points): 15 s on 16 vCPUs (AMD EPYC)."]}}